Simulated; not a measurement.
{"formula": "CoPt15Zn4", "space_group": "P4/mmm", "property": "relaxed structure and formation energy", "method": {"name": "r²SCAN", "program": "our DFT code", "known_error": "On magnetic metals in our tests, it missed measured formation enthalpies by 0.08 eV per atom and volumes by 2% on average. Its competing phases and elements may have used any of our builds. Put on one zero, their energies agreed within 0.13 meV per atom in nine of ten, but about one magnetic run in fifty ended in another state."}, "notes": ["A learned potential took the relaxation's first steps, and DFT finished it. No distortion of lower symmetry was looked for, except any that an order of spins or orbitals brings, so the crystal may be unstable against one.", "The values with spin–orbit coupling rest on a further run, with no atom moved and the spins started along c. All the others leave it out. In our tests on six compounds, our DFT code and VASP differed by 0.01 eV per atom on average in the coupling's effect on the formation energy.", "The hull is built from a list of measured and predicted phases of these elements, in the same method. Most of those were relaxed by a learned potential and then loosely by DFT, which in a few left the potential's cell as it was.", "In our tests the cohesive energies of 22 transition metals missed by 0.4 eV per atom on average, and a compound carries its elements' errors in proportion.", "The states at the Fermi level are averaged over about 0.1 eV.", "A label such as Pt1 counts that element's sites, in the structure's order.", "The formation energy is relative to ferromagnetic fcc Co (lower in r²SCAN than its usual form), fcc Pt and hcp Zn.", "Our list of phases has no other structure of this formula, so none was compared.", "r²SCAN puts the magnetic metals Cr, Fe and Co too low in energy beside many of their compounds, so one that has been made can seem unstable, most of all where that element is among its competing phases. In our tests, the formation energies of CoSb, Co₂P, Zr₂Co, HfCo₂, FeGe, FeSi and Cr₃Si lay about 0.1 to 0.2 eV per atom above measured ones, but those of Pt's alloys with Cr or Fe (CrPt₃, FePt, FePt₃ and Fe₃Pt) lay about as far below.", "r²SCAN can give a metal moments that are too large, or that the real one lacks, and can choose the wrong order."], "structure": {"cell": {"a": 3.886, "c": 19.477}, "sites": [["Co", "1a", 0, 0, 0], ["Pt", "1c", 0.5, 0.5, 0], ["Pt", "2e", 0, 0.5, 0.5], ["Pt", "2h", 0.5, 0.5, 0.1987], ["Pt", "2h", 0.5, 0.5, 0.3995], ["Pt", "4i", 0, 0.5, 0.0983], ["Pt", "4i", 0, 0.5, 0.2993], ["Zn", "2g", 0, 0, 0.2], ["Zn", "2g", 0, 0, 0.3997]], "relaxed_in": "r²SCAN", "before_relaxation": {"source": "a calculated one from the Alexandria database", "space_group": "P4/mmm", "cell": {"a": 3.912, "c": 19.711}, "sites": [["Co", "1a", 0, 0, 0], ["Pt", "1c", 0.5, 0.5, 0], ["Pt", "2e", 0, 0.5, 0.5], ["Pt", "2h", 0.5, 0.5, 0.198], ["Pt", "2h", 0.5, 0.5, 0.3992], ["Pt", "4i", 0, 0.5, 0.0974], ["Pt", "4i", 0, 0.5, 0.2988], ["Zn", "2g", 0, 0, 0.1992], ["Zn", "2g", 0, 0, 0.3997]]}}, "values": {"formation_energy_eV_per_atom": -0.321, "energy_above_hull_meV_per_atom": 1, "cohesive_energy_eV_per_atom": 5.11, "band_gap_eV": 0.0, "states_at_fermi_level_per_eV_per_atom": 0.83, "unenhanced_sommerfeld_coefficient_mJ_per_K2_per_mol_of_atoms": 1.96, "density_g_per_cm3": 18.33, "volume_Å3_per_atom": 14.7, "magnetic_order": "antiferromagnetic", "kind_of_order_is_decided_in_this_method": true, "net_moment_μB_per_formula_unit": 0.0, "formation_energy_with_spin_orbit_eV_per_atom": -0.298, "band_gap_with_spin_orbit_eV": 0.0, "states_at_fermi_level_with_spin_orbit_per_eV_per_atom": 0.9, "dimensions_of_bonding": 3, "is_polar": false, "nearest_neighbours_Å": {"Co–Pt": 2.73, "Pt–Pt": 2.73, "Pt–Zn": 2.74}, "neighbours": {"Co": "12 Pt (8 at 2.73 and 4 at 2.75 Å) [cuboctahedron]", "Pt1": "8 Pt at 2.73 Å and 4 Co at 2.75 Å [cuboctahedron]", "Pt2, Pt3, Pt4 and Pt6": "8 Pt at 2.75 to 2.76 Å and 4 Zn at 2.74 to 2.76 Å [cuboctahedron]", "Pt5": "2 Co at 2.73 Å, 8 Pt (2 at 2.73, 4 at 2.75 and 2 at 2.76 Å) and 2 Zn at 2.77 Å [cuboctahedron]", "Zn1 and Zn2": "12 Pt at 2.74 to 2.77 Å [cuboctahedron]"}, "shortest_distances_of_other_pairs_Å": {"Co–Co": 3.89, "Zn–Zn": 3.89, "Co–Zn": 3.9}, "lowest_mixture_of_other_formulas": [{"formula": "CoPt9Zn2", "space_group": "P4/mmm", "share_of_atoms": 0.6, "formation_energy_eV_per_atom": -0.294, "structure_is_from": "Alexandria"}, {"formula": "Pt3Zn", "space_group": "Pm-3m", "share_of_atoms": 0.4, "formation_energy_eV_per_atom": -0.364, "structure_is_from": "the Materials Project"}], "energy_above_that_mixture_meV_per_atom": 1}, "notes_on_the_results": {"notes": ["The relaxed crystal is itself among the listed phases, one from Alexandria."]}, "run_times": {"relaxation_and_ground_state": ["The learned potential PET-OMat, first guess at the structure, which DFT may not use (20 atoms): 10 s on 4 vCPUs (AMD EPYC).", "Our DFT code, r²SCAN single point, 2 runs (20 atoms): 43 s (32 k-points, spin-polarised) and 51 s (144 k-points, light settings) on 4 vCPUs (Intel Xeon).", "Our DFT code, r²SCAN single point, 11 runs (spin-polarised): from 19 s (20 atoms, 196 k-points, light settings) to 3.2 min (40 atoms, 256 k-points) on 16 vCPUs (Intel Xeon), summing to 10 min.", "Our DFT code, r²SCAN relaxation, 3 runs (spin-polarised): from 36 s (20 atoms, 128 k-points, 5 steps) to 2.7 min (40 atoms, 256 k-points, 4 steps) on 16 vCPUs (Intel Xeon), summing to 5.5 min.", "Our DFT code, r²SCAN single point (40 atoms, 256 k-points, spin-polarised): 22 min on 32 vCPUs (Intel Xeon).", "Our DFT code, r²SCAN relaxation (40 atoms, 256 k-points, spin-polarised, 5 steps): 1.9 h on 32 vCPUs (Intel Xeon).", "Our DFT code, r²SCAN single point with band energies (40 atoms, 256 k-points, bands at 60 k-points, spin-polarised): 3.2 min on 16 vCPUs (Intel Xeon).", "Our DFT code, r²SCAN single point with density of states (40 atoms, 49 k-points, 392-point k-mesh for the density of states, spin-polarised): 97 s on 16 vCPUs (Intel Xeon).", "Our DFT code, r²SCAN+SOC single point with density of states (40 atoms, 49 k-points, 392-point k-mesh for the density of states): 10 min on 16 vCPUs (Intel Xeon).", "Together these used 82 vCPU-hours."]}}